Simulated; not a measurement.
{"material": "CuAl on InP(001)", "family": "metallic compounds on III–V and II–VI semiconductors", "design": {"semiconductor": "InP", "face": "(001)", "contact": "CuAl"}, "name": "CuAl on InP(001)", "semiconductor": "InP", "semiconductor_face": "(001)", "contact": "CuAl", "contact_structure": "relaxed from COD 9017528", "contact_space_group": "C2/m", "spin": "none, so any magnetic order is left out", "terminating_element": null, "segregated_element": null, "method": "Periodic cells of alternating semiconductor and contact, each with two interfaces and its own orientation of the contact, which takes the strain. The learned potential PET-MAD chose each cell's endings and arrangement. Our DFT code then relaxed all but the semiconductor's middle in r²SCAN (PAW, 480 eV). A barrier joins r²SCAN's Fermi level to the bulk's HSE06 band edges through the electrostatic potential in that middle, with spin–orbit coupling in the valence edge. It and the interface energy are means of the cell's two interfaces. The interface energy is against the bulk semiconductor and the strained contact, whose strain energy is the learned potential's, at the chemical potentials given, which are in the middle of any range that is left free, and against the pure element for any added atoms. That with no reservoir has each cell at the potentials that favour it least, of those that the two crystals allow. A relaxation has settled once its forces are under 0.12 eV/Å and the next step promises under 0.03 eV, or once they are under 0.35 eV/Å and two steps have gained under 0.03 eV.", "check_against_measurements": {"summary": "This method failed its comparison with measurements on such contacts. Against 47 published barriers of cleanly laid contacts on III–V crystals, nearly all pure metals and two on an antimony-covered face, it was 0.30 eV off (root mean square), and 0.19 eV too low on average. The difference between two contacts on one crystal was 0.22 eV off, which is worse than the 0.17 eV of predicting none, though the difference between two semiconductors under one metal did beat that. These compounds, the ordered alloys and interface energies are unchecked. So these values are this method's, and aren't known to be a real contact's.", "properties": {}}, "notes": ["every interface is clean and at 0 K; the search lets the outer 3 to 4 Å of each crystal mix, which for a reactive metal can take up most or all of the contact, as that may be only 11 Å thick", "the search is short and can miss the lowest arrangement, and the barriers have no image lowering or band bending", "the k-mesh is shifted to leave out the zone's centre, so states at a band's very edge aren't sampled; a negative barrier means that the Fermi level lies in the band, and its size is rough", "VASP supplied the band edges' small steps from the k-mesh to the true extrema, and the spin–orbit shift"], "caution": "Some of these results are doubtful; see the notes after them.", "electron_barrier_eV": 0.21, "hole_barrier_eV": 1.12, "hse06_band_gap_eV": 1.34, "interface_energy_J_per_m2": 0.84, "interface_energy_with_no_reservoir_J_per_m2": 1.15, "values_are": "means over the cells", "cells_without_a_result": 0, "barrier_standard_error_eV": 0.1, "barrier_standard_error_is": "from the 0.14 eV by which such a contact's cells usually scatter", "chemical_potentials_against_the_elements_eV": {"In": -0.38, "P": -0.38, "Cu": -0.24, "Al": -0.24}, "cells": [{"contact_face": "(20-1)", "contact_strains_percent": [-1.4, -3.2], "area_angstrom2": 69.7, "formula": "Al38Cu31In32P36", "electron_barrier_eV": 0.23, "hole_barrier_eV": 1.11, "interface_energy_J_per_m2": 0.78, "k_mesh": [4, 4, 1], "largest_force_eV_per_angstrom": 0.039, "relaxation_settled": true, "thickest_mixed_layer_angstrom": 0.0, "contact_atoms": 69, "contact_atoms_over_3.6_angstrom_from_the_semiconductors": 49, "structure_from_the_learned_potential": {"lattice_angstrom": [[8.349, 0.0, 0.0], [0.0, 8.349, 0.0], [3.485, 0.626, 39.075]], "species": ["Cu", "Al", "Cu", "Cu", "Al", "Al", "Al", "Al", "Al", "Cu", "Cu", "Cu", "Cu", "Cu", "Cu", "Al", "Al", "Al", "Al", "Al", "Cu", "Al", "Al", "Al", "P", "P", "P", "P", "In", "In", "In", "In", "P", "P", "P", "P", "In", "In", "In", "In", "P", "P", "P", "P", "In", "In", "In", "In", "P", "P", "P", "P", "In", "In", "In", "In", "P", "P", "P", "P", "In", "In", "In", "In", "P", "P", "P", "P", "In", "In", "In", "In", "P", "P", "P", "P", "In", "In", "In", "In", "P", "P", "P", "P", "In", "In", "In", "In", "P", "P", "P", "P", "Al", "Al", "Al", "Al", "Al", "Al", "Al", "Al", "Al", "Cu", "Cu", "Cu", "Cu", "Cu", "Cu", "Al", "Al", "Al", "Al", "Al", "Cu", "Cu", "Cu", "Al", "Cu", "Cu", "Cu", "Cu", "Cu", "Cu", "Al", "Al", "Al", "Al", "Al", "Al", "Al", "Al", "Al", "Cu", "Cu", "Cu", "Cu", "Cu", "Cu"], "cartesian_positions_angstrom": [[2.664, 7.214, -16.732], [0.223, 7.614, -16.712], [5.451, 4.433, -16.681], [8.185, 1.688, -16.69], [2.262, 1.32, -16.674], [3.024, 4.803, -16.619], [5.784, 2.014, -16.582], [7.862, 4.09, -16.558], [5.078, 6.844, -16.533], [1.129, 5.737, -15.365], [4.119, 0.419, -15.347], [3.887, 2.908, -15.295], [6.669, 0.101, -15.257], [7.029, 5.99, -15.234], [1.408, 3.218, -15.165], [8.002, 1.814, -14.218], [2.837, 7.008, -14.185], [5.421, 4.52, -14.132], [2.203, 1.201, -13.821], [0.159, 7.562, -13.766], [5.333, 7.14, -13.754], [0.009, 4.609, -13.51], [5.107, 1.461, -13.455], [2.855, 3.96, -13.297], [6.697, 3.042, -12.64], [4.021, 5.903, -12.291], [3.32, 2.072, -11.936], [8.341, 6.26, -11.79], [6.186, 6.26, -10.43], [2.1, 6.198, -10.342], [7.1, 2.18, -10.202], [1.564, 1.983, -10.12], [6.214, 0.045, -8.998], [6.265, 4.219, -8.876], [2.107, 4.148, -8.826], [2.097, 8.229, -8.803], [4.193, 4.163, -7.378], [4.201, 8.363, -7.395], [0.003, 4.235, -7.354], [-0.062, 8.285, -7.404], [4.19, 6.266, -5.917], [4.183, 2.083, -5.906], [-0.013, 6.272, -5.869], [-0.008, 2.073, -5.954], [6.262, 2.087, -4.428], [6.262, 6.262, -4.428], [2.087, 2.087, -4.428], [2.087, 6.262, -4.428], [6.262, 4.174, -2.952], [6.262, 0.0, -2.952], [2.087, 4.174, -2.952], [2.087, 0.0, -2.952], [0.0, 8.349, -1.476], [0.0, 4.174, -1.476], [4.174, 8.349, -1.476], [4.174, 4.174, -1.476], [0.0, 2.087, 0.0], [0.0, 6.262, 0.0], [4.174, 2.087, 0.0], [4.174, 6.262, 0.0], [2.087, 6.262, 1.476], [2.087, 2.087, 1.476], [6.262, 6.262, 1.476], [6.262, 2.087, 1.476], [2.087, 0.0, 2.952], [2.087, 4.174, 2.952], [6.262, 0.0, 2.952], [6.262, 4.174, 2.952], [4.174, 4.174, 4.428], [4.174, 8.349, 4.428], [0.0, 4.174, 4.428], [0.0, 0.0, 4.428], [4.168, 6.246, 5.917], [4.16, 2.101, 5.868], [0.003, 6.253, 5.911], [0.01, 2.096, 5.954], [6.196, 2.09, 7.354], [6.268, 6.241, 7.38], [2.148, 2.14, 7.402], [2.075, 6.248, 7.398], [6.287, 8.333, 8.814], [2.218, 8.343, 8.826], [6.201, 4.174, 8.891], [2.023, 4.218, 8.982], [0.093, 0.551, 10.098], [8.249, 3.352, 10.206], [4.263, 8.336, 10.363], [4.142, 4.221, 10.43], [4.189, 2.084, 11.842], [8.301, 7.243, 11.979], [4.6, 6.436, 12.378], [7.463, 3.704, 12.686], [0.614, 5.414, 13.363], [6.464, 7.66, 13.422], [5.863, 2.091, 13.551], [3.174, 4.862, 13.632], [2.914, 1.872, 13.85], [0.924, 8.235, 13.88], [6.033, 5.026, 14.179], [3.495, 7.605, 14.27], [0.336, 2.448, 14.309], [4.509, 3.446, 15.239], [7.292, 0.695, 15.273], [1.751, 6.269, 15.34], [7.619, 6.553, 15.336], [4.762, 0.981, 15.43], [2.063, 3.702, 15.454], [3.648, 5.35, 16.621], [6.4, 2.579, 16.633], [0.136, 4.647, 16.643], [5.707, 7.41, 16.659], [0.837, 8.141, 16.736], [6.061, 4.985, 16.73], [0.451, 2.229, 16.79], [3.29, 7.752, 16.797], [2.882, 1.821, 16.826], [4.52, 3.468, 18.012], [7.293, 0.686, 18.027], [1.75, 6.239, 18.034], [4.79, 0.927, 18.098], [7.564, 6.497, 18.063], [1.983, 3.73, 18.11], [0.532, 2.256, 19.355], [3.308, 7.827, 19.356], [6.105, 5.038, 19.326], [6.1, 2.267, 19.557], [0.51, 7.794, 19.592], [3.312, 5.036, 19.574], [3.298, 2.242, 19.82], [6.074, 7.797, 19.781], [0.511, 5.018, 19.808], [7.406, 3.56, 21.077], [1.814, 0.779, 21.073], [4.626, 6.338, 21.057], [7.659, 1.021, 21.108], [2.091, 6.596, 21.13], [4.871, 3.834, 21.114]]}, "structure_relaxed_in_r2scan": {"lattice_angstrom": [[8.349, 0.0, 0.0], [0.0, 8.349, 0.0], [3.461, 0.604, 39.145]], "species": ["Cu", "Al", "Cu", "Cu", "Al", "Al", "Al", "Al", "Al", "Cu", "Cu", "Cu", "Cu", "Cu", "Cu", "Al", "Al", "Al", "Al", "Al", "Cu", "Al", "Al", "Al", "P", "P", "P", "P", "In", "In", "In", "In", "P", "P", "P", "P", "In", "In", "In", "In", "P", "P", "P", "P", "In", "In", "In", "In", "P", "P", "P", "P", "In", "In", "In", "In", "P", "P", "P", "P", "In", "In", "In", "In", "P", "P", "P", "P", "In", "In", "In", "In", "P", "P", "P", "P", "In", "In", "In", "In", "P", "P", "P", "P", "In", "In", "In", "In", "P", "P", "P", "P", "Al", "Al", "Al", "Al", "Al", "Al", "Al", "Al", "Al", "Cu", "Cu", "Cu", "Cu", "Cu", "Cu", "Al", "Al", "Al", "Al", "Al", "Cu", "Cu", "Cu", "Al", "Cu", "Cu", "Cu", "Cu", "Cu", "Cu", "Al", "Al", "Al", "Al", "Al", "Al", "Al", "Al", "Al", "Cu", "Cu", "Cu", "Cu", "Cu", "Cu"], "cartesian_positions_angstrom": [[2.665, 7.221, -16.772], [0.196, 7.592, -16.709], [5.452, 4.438, -16.696], [8.179, 1.692, -16.702], [2.277, 1.339, -16.685], [3.006, 4.796, -16.633], [5.758, 2.0, -16.596], [7.87, 4.108, -16.575], [5.095, 6.872, -16.551], [1.144, 5.745, -15.351], [4.096, 0.419, -15.347], [3.884, 2.936, -15.328], [6.674, 0.117, -15.253], [7.014, 5.982, -15.244], [1.388, 3.208, -15.174], [7.997, 1.808, -14.197], [2.815, 7.035, -14.192], [5.429, 4.511, -14.135], [2.217, 1.238, -13.812], [0.138, 7.536, -13.752], [5.302, 7.13, -13.808], [-0.033, 4.602, -13.53], [5.083, 1.538, -13.517], [2.837, 3.987, -13.318], [6.688, 3.035, -12.625], [4.032, 5.903, -12.318], [3.312, 2.12, -11.94], [8.356, 6.228, -11.79], [6.205, 6.212, -10.421], [2.121, 6.206, -10.354], [7.128, 2.157, -10.194], [1.584, 2.009, -10.097], [6.212, 0.021, -9.008], [6.261, 4.186, -8.86], [2.112, 4.173, -8.806], [2.107, 8.233, -8.804], [4.192, 4.162, -7.364], [4.208, 8.354, -7.396], [0.005, 4.24, -7.356], [-0.058, 8.274, -7.426], [4.192, 6.265, -5.903], [4.18, 2.076, -5.902], [-0.012, 6.277, -5.861], [-0.01, 2.068, -5.955], [6.262, 2.087, -4.428], [6.262, 6.262, -4.428], [2.087, 2.087, -4.428], [2.087, 6.262, -4.428], [6.262, 4.174, -2.952], [6.262, 0.0, -2.952], [2.087, 4.174, -2.952], [2.087, 0.0, -2.952], [0.0, 8.349, -1.476], [0.0, 4.174, -1.476], [4.174, 8.349, -1.476], [4.174, 4.174, -1.476], [0.0, 2.087, 0.0], [0.0, 6.262, 0.0], [4.174, 2.087, 0.0], [4.174, 6.262, 0.0], [2.087, 6.262, 1.476], [2.087, 2.087, 1.476], [6.262, 6.262, 1.476], [6.262, 2.087, 1.476], [2.087, 0.0, 2.952], [2.087, 4.174, 2.952], [6.262, 0.0, 2.952], [6.262, 4.174, 2.952], [4.174, 4.174, 4.428], [4.174, 8.349, 4.428], [0.0, 4.174, 4.428], [0.0, 0.0, 4.428], [4.171, 6.244, 5.902], [4.158, 2.1, 5.861], [0.01, 6.256, 5.906], [0.017, 2.095, 5.955], [6.195, 2.093, 7.354], [6.27, 6.235, 7.365], [2.159, 2.135, 7.424], [2.085, 6.237, 7.394], [6.269, 8.326, 8.788], [2.219, 8.326, 8.822], [6.23, 4.176, 8.878], [2.044, 4.222, 8.99], [0.075, 0.529, 10.066], [8.271, 3.314, 10.194], [4.265, 8.32, 10.36], [4.178, 4.186, 10.41], [4.231, 2.066, 11.836], [8.254, 7.268, 11.981], [4.612, 6.418, 12.359], [7.507, 3.707, 12.67], [0.624, 5.442, 13.332], [6.442, 7.691, 13.444], [5.886, 2.136, 13.557], [3.15, 4.891, 13.634], [2.934, 1.91, 13.819], [0.908, 8.241, 13.86], [6.053, 5.019, 14.149], [3.487, 7.602, 14.253], [0.345, 2.457, 14.308], [4.528, 3.469, 15.224], [7.305, 0.715, 15.275], [1.748, 6.291, 15.311], [7.605, 6.548, 15.342], [4.753, 0.965, 15.394], [2.059, 3.699, 15.466], [3.639, 5.352, 16.608], [6.386, 2.571, 16.643], [0.165, 4.676, 16.656], [5.726, 7.438, 16.662], [0.822, 8.132, 16.732], [6.065, 4.996, 16.721], [0.456, 2.238, 16.803], [3.29, 7.759, 16.816], [2.908, 1.846, 16.816], [4.527, 3.488, 17.991], [7.299, 0.699, 18.024], [1.76, 6.249, 18.012], [4.773, 0.924, 18.112], [7.548, 6.489, 18.084], [1.97, 3.717, 18.146], [0.522, 2.252, 19.394], [3.288, 7.833, 19.399], [6.091, 5.034, 19.367], [6.085, 2.265, 19.586], [0.505, 7.785, 19.614], [3.303, 5.033, 19.598], [3.295, 2.251, 19.838], [6.065, 7.802, 19.796], [0.513, 5.019, 19.818], [7.398, 3.567, 21.102], [1.812, 0.785, 21.106], [4.62, 6.337, 21.096], [7.638, 1.004, 21.165], [2.064, 6.574, 21.198], [4.845, 3.816, 21.193]]}}, {"contact_face": "(001)", "contact_strains_percent": [-1.5, -3.2], "area_angstrom2": 69.7, "formula": "Al45Cu42In32P36", "electron_barrier_eV": 0.2, "hole_barrier_eV": 1.14, "interface_energy_J_per_m2": 0.91, "k_mesh": [4, 4, 1], "largest_force_eV_per_angstrom": 0.093, "relaxation_settled": true, "thickest_mixed_layer_angstrom": 0.0, "contact_atoms": 87, "contact_atoms_over_3.6_angstrom_from_the_semiconductors": 68, "structure_from_the_learned_potential": {"lattice_angstrom": [[8.349, 0.0, 0.0], [0.0, 8.349, 0.0], [1.172, -2.988, 42.144]], "species": ["Cu", "Cu", "Cu", "Al", "Al", "Al", "Cu", "Cu", "Cu", "Cu", "Cu", "Al", "Cu", "Al", "Al", "Al", "Al", "Al", "P", "P", "P", "P", "In", "In", "In", "In", "P", "P", "P", "P", "In", "In", "In", "In", "P", "P", "P", "P", "In", "In", "In", "In", "P", "P", "P", "P", "In", "In", "In", "In", "P", "P", "P", "P", "In", "In", "In", "In", "P", "P", "P", "P", "In", "In", "In", "In", "P", "P", "P", "P", "In", "In", "In", "In", "P", "P", "P", "P", "In", "In", "In", "In", "P", "P", "P", "P", "Al", "Al", "Al", "Al", "Al", "Cu", "Al", "Cu", "Cu", "Cu", "Cu", "Cu", "Al", "Al", "Cu", "Al", "Cu", "Cu", "Cu", "Cu", "Cu", "Al", "Al", "Al", "Al", "Al", "Al", "Cu", "Cu", "Cu", "Al", "Al", "Al", "Al", "Al", "Al", "Cu", "Cu", "Cu", "Cu", "Cu", "Cu", "Al", "Al", "Al", "Cu", "Cu", "Cu", "Cu", "Cu", "Cu", "Al", "Al", "Al", "Al", "Al", "Al", "Cu", "Cu", "Cu", "Al", "Al", "Al", "Al", "Al", "Al", "Cu", "Cu", "Cu"], "cartesian_positions_angstrom": [[2.984, 7.097, -15.751], [0.137, 1.525, -15.61], [5.725, 4.34, -15.475], [0.554, 7.468, -15.447], [6.094, 1.906, -15.217], [3.265, 4.696, -15.288], [3.64, 2.279, -15.125], [0.85, 5.023, -15.089], [6.469, 7.868, -14.97], [2.083, 0.558, -14.288], [4.772, 6.271, -14.136], [1.558, 2.952, -13.988], [7.498, 3.394, -13.936], [7.246, 5.8, -13.808], [4.444, 0.333, -13.672], [2.234, 6.591, -13.416], [4.806, 3.736, -13.197], [8.209, 0.323, -13.123], [0.009, 2.359, -11.946], [4.097, 5.767, -11.924], [4.419, 1.858, -11.781], [8.208, 6.652, -11.793], [2.171, 2.039, -10.493], [6.121, 6.366, -10.32], [1.985, 6.146, -10.316], [6.39, 2.148, -10.239], [2.103, 8.315, -8.95], [2.075, 4.062, -8.887], [6.262, 4.26, -8.846], [6.27, 0.049, -8.798], [4.164, 4.187, -7.384], [4.151, 8.376, -7.375], [-0.001, 4.157, -7.367], [0.04, 8.323, -7.385], [4.166, 6.277, -5.923], [4.165, 2.106, -5.912], [0.016, 6.245, -5.913], [0.005, 2.062, -5.918], [6.262, 2.087, -4.428], [6.262, 6.262, -4.428], [2.087, 2.087, -4.428], [2.087, 6.262, -4.428], [6.262, 4.174, -2.952], [6.262, 0.0, -2.952], [2.087, 4.174, -2.952], [2.087, 0.0, -2.952], [0.0, 8.349, -1.476], [0.0, 4.174, -1.476], [4.174, 8.349, -1.476], [4.174, 4.174, -1.476], [0.0, 2.087, 0.0], [0.0, 6.262, 0.0], [4.174, 2.087, 0.0], [4.174, 6.262, 0.0], [2.087, 6.262, 1.476], [2.087, 2.087, 1.476], [6.262, 6.262, 1.476], [6.262, 2.087, 1.476], [2.087, 0.0, 2.952], [2.087, 4.174, 2.952], [6.262, 0.0, 2.952], [6.262, 4.174, 2.952], [4.174, 4.174, 4.428], [4.174, 8.349, 4.428], [0.0, 4.174, 4.428], [0.0, 0.0, 4.428], [4.153, 6.273, 5.912], [4.2, 2.082, 5.919], [-0.017, 6.271, 5.923], [0.017, 2.072, 5.911], [6.29, 2.051, 7.385], [6.233, 6.29, 7.375], [2.104, 2.09, 7.366], [2.073, 6.275, 7.385], [6.203, 4.17, 8.794], [1.999, 4.176, 8.844], [2.197, 0.016, 8.888], [6.294, 8.339, 8.952], [4.106, 4.04, 10.24], [0.113, 0.111, 10.319], [8.238, 4.325, 10.309], [4.22, 8.261, 10.49], [7.954, 2.248, 11.784], [4.401, 6.016, 11.775], [0.49, 6.343, 11.923], [3.892, 2.072, 11.948], [5.933, 2.229, 13.116], [2.525, 5.644, 13.195], [8.014, 8.195, 13.42], [5.914, 5.985, 13.674], [0.448, 3.184, 13.811], [2.858, 2.929, 13.945], [3.293, 0.522, 13.986], [8.33, 5.662, 14.131], [5.692, 0.001, 14.284], [6.733, 3.967, 14.974], [1.224, 1.231, 15.09], [3.972, 6.796, 15.127], [1.552, 7.166, 15.291], [4.344, 4.34, 15.218], [1.908, 4.705, 15.464], [7.128, 1.53, 15.442], [4.724, 1.946, 15.608], [7.499, 7.447, 15.753], [0.203, 2.971, 16.654], [2.949, 0.192, 16.718], [5.732, 5.74, 16.646], [5.397, 8.194, 16.897], [8.191, 5.378, 16.814], [2.668, 2.66, 16.762], [3.267, 6.048, 17.348], [6.05, 3.317, 17.332], [0.534, 0.501, 17.394], [4.376, 1.617, 18.218], [7.17, 7.139, 18.238], [1.607, 4.379, 18.168], [2.704, 8.262, 19.1], [5.474, 5.478, 19.071], [8.259, 2.707, 19.07], [0.566, 6.112, 19.573], [3.335, 3.348, 19.567], [6.122, 0.558, 19.575], [5.793, 3.013, 19.76], [0.217, 0.22, 19.79], [3.005, 5.786, 19.769], [4.092, 1.312, 20.79], [6.868, 6.863, 20.797], [1.301, 4.084, 20.795], [7.196, 4.409, 21.072], [1.627, 1.629, 21.072], [4.41, 7.196, 21.071], [1.943, 7.513, 21.353], [4.74, 4.737, 21.346], [7.519, 1.955, 21.35], [0.244, 5.812, 22.388], [3.036, 3.038, 22.357], [5.818, 0.25, 22.376], [5.489, 2.688, 22.569], [8.255, 8.267, 22.575], [2.696, 5.48, 22.568], [3.344, 0.554, 23.042], [6.127, 6.135, 23.072], [0.551, 3.349, 23.074], [4.467, 4.439, 23.906], [7.227, 1.653, 23.971], [1.641, 7.232, 23.924], [2.758, 2.724, 24.75], [5.556, -0.007, 24.794], [8.287, 5.558, 24.812], [0.594, 0.591, 25.376], [3.409, 6.21, 25.246], [6.222, 3.418, 25.326], [5.864, 5.877, 25.502], [0.282, 3.056, 25.493], [3.063, 0.31, 25.428]]}, "structure_relaxed_in_r2scan": {"lattice_angstrom": [[8.349, 0.0, 0.0], [0.0, 8.349, 0.0], [1.092, -3.058, 42.283]], "species": ["Cu", "Cu", "Cu", "Al", "Al", "Al", "Cu", "Cu", "Cu", "Cu", "Cu", "Al", "Cu", "Al", "Al", "Al", "Al", "Al", "P", "P", "P", "P", "In", "In", "In", "In", "P", "P", "P", "P", "In", "In", "In", "In", "P", "P", "P", "P", "In", "In", "In", "In", "P", "P", "P", "P", "In", "In", "In", "In", "P", "P", "P", "P", "In", "In", "In", "In", "P", "P", "P", "P", "In", "In", "In", "In", "P", "P", "P", "P", "In", "In", "In", "In", "P", "P", "P", "P", "In", "In", "In", "In", "P", "P", "P", "P", "Al", "Al", "Al", "Al", "Al", "Cu", "Al", "Cu", "Cu", "Cu", "Cu", "Cu", "Al", "Al", "Cu", "Al", "Cu", "Cu", "Cu", "Cu", "Cu", "Al", "Al", "Al", "Al", "Al", "Al", "Cu", "Cu", "Cu", "Al", "Al", "Al", "Al", "Al", "Al", "Cu", "Cu", "Cu", "Cu", "Cu", "Cu", "Al", "Al", "Al", "Cu", "Cu", "Cu", "Cu", "Cu", "Cu", "Al", "Al", "Al", "Al", "Al", "Al", "Cu", "Cu", "Cu", "Al", "Al", "Al", "Al", "Al", "Al", "Cu", "Cu", "Cu"], "cartesian_positions_angstrom": [[3.092, 7.193, -15.793], [0.218, 1.594, -15.67], [5.848, 4.439, -15.475], [0.584, 7.494, -15.466], [6.133, 1.949, -15.246], [3.323, 4.733, -15.343], [3.635, 2.274, -15.196], [0.865, 5.015, -15.132], [6.478, 7.862, -15.003], [2.09, 0.578, -14.297], [4.802, 6.283, -14.082], [1.596, 2.976, -14.032], [7.521, 3.408, -13.899], [7.34, 5.869, -13.807], [4.471, 0.397, -13.746], [2.3, 6.614, -13.489], [4.783, 3.681, -13.229], [8.276, 0.25, -13.098], [-0.027, 2.304, -11.94], [4.051, 5.676, -11.903], [4.417, 1.823, -11.781], [8.135, 6.647, -11.703], [2.165, 2.035, -10.512], [6.039, 6.347, -10.298], [1.949, 6.134, -10.326], [6.384, 2.116, -10.226], [2.083, 8.31, -8.944], [2.059, 4.056, -8.878], [6.235, 4.237, -8.828], [6.237, 0.029, -8.763], [4.144, 4.182, -7.383], [4.122, 8.376, -7.373], [-0.018, 4.146, -7.376], [0.026, 8.304, -7.394], [4.161, 6.274, -5.906], [4.158, 2.104, -5.893], [0.013, 6.234, -5.898], [0.001, 2.053, -5.909], [6.262, 2.087, -4.428], [6.262, 6.262, -4.428], [2.087, 2.087, -4.428], [2.087, 6.262, -4.428], [6.262, 4.174, -2.952], [6.262, 0.0, -2.952], [2.087, 4.174, -2.952], [2.087, 0.0, -2.952], [0.0, 8.349, -1.476], [0.0, 4.174, -1.476], [4.174, 8.349, -1.476], [4.174, 4.174, -1.476], [0.0, 2.087, 0.0], [0.0, 6.262, 0.0], [4.174, 2.087, 0.0], [4.174, 6.262, 0.0], [2.087, 6.262, 1.476], [2.087, 2.087, 1.476], [6.262, 6.262, 1.476], [6.262, 2.087, 1.476], [2.087, 0.0, 2.952], [2.087, 4.174, 2.952], [6.262, 0.0, 2.952], [6.262, 4.174, 2.952], [4.174, 4.174, 4.428], [4.174, 8.349, 4.428], [0.0, 4.174, 4.428], [0.0, 0.0, 4.428], [4.156, 6.279, 5.889], [4.209, 2.087, 5.904], [-0.014, 6.276, 5.901], [0.028, 2.075, 5.892], [6.309, 2.065, 7.382], [6.233, 6.319, 7.362], [2.116, 2.109, 7.365], [2.078, 6.298, 7.374], [6.231, 4.202, 8.745], [2.02, 4.206, 8.81], [2.206, 0.035, 8.862], [6.302, 8.359, 8.928], [4.142, 4.06, 10.199], [0.127, 0.151, 10.303], [8.26, 4.409, 10.276], [4.228, 8.277, 10.487], [7.96, 2.312, 11.677], [4.447, 6.028, 11.747], [0.592, 6.396, 11.869], [3.953, 2.121, 11.907], [6.004, 2.194, 13.068], [2.586, 5.662, 13.185], [8.011, 8.164, 13.439], [5.882, 5.991, 13.699], [0.406, 3.128, 13.766], [2.863, 2.942, 13.866], [3.301, 0.521, 13.978], [8.337, 5.66, 14.047], [5.698, 0.021, 14.25], [6.757, 3.983, 14.95], [1.258, 1.246, 15.072], [3.997, 6.83, 15.132], [1.546, 7.145, 15.29], [4.328, 4.336, 15.197], [1.846, 4.63, 15.429], [7.134, 1.532, 15.419], [4.692, 1.907, 15.608], [7.443, 7.387, 15.741], [0.192, 2.941, 16.687], [2.93, 0.173, 16.723], [5.71, 5.71, 16.666], [5.409, 8.208, 16.893], [8.195, 5.366, 16.818], [2.685, 2.676, 16.777], [3.25, 6.009, 17.33], [6.027, 3.29, 17.323], [0.511, 0.482, 17.391], [4.36, 1.6, 18.227], [7.156, 7.122, 18.243], [1.588, 4.359, 18.193], [2.696, 8.256, 19.117], [5.469, 5.467, 19.092], [8.261, 2.696, 19.097], [0.545, 6.092, 19.573], [3.311, 3.317, 19.575], [6.111, 0.544, 19.568], [5.795, 3.016, 19.748], [0.224, 0.215, 19.785], [3.007, 5.783, 19.755], [4.122, 1.33, 20.815], [6.894, 6.887, 20.82], [1.323, 4.111, 20.831], [7.19, 4.398, 21.103], [1.619, 1.621, 21.102], [4.402, 7.186, 21.103], [1.909, 7.466, 21.39], [4.7, 4.693, 21.384], [7.475, 1.916, 21.371], [0.222, 5.793, 22.458], [3.022, 3.015, 22.423], [5.802, 0.232, 22.454], [5.494, 2.696, 22.631], [8.27, 8.278, 22.626], [2.695, 5.478, 22.636], [3.329, 0.543, 23.092], [6.118, 6.117, 23.114], [0.541, 3.326, 23.108], [4.458, 4.429, 23.969], [7.223, 1.648, 24.009], [1.632, 7.225, 23.98], [2.748, 2.727, 24.827], [5.573, -0.013, 24.89], [8.289, 5.555, 24.894], [0.54, 0.54, 25.434], [3.359, 6.163, 25.327], [6.203, 3.377, 25.399], [5.866, 5.87, 25.538], [0.286, 3.038, 25.517], [3.052, 0.302, 25.486]]}}], "notes_on_the_results": {"notes": ["in cells 1 and 2 the two interfaces together are rich in the semiconductor's anions, as the search could choose among a face's endings and add atoms; a real contact with fewer to draw on could have another barrier", "the search could add or remove atoms at the chemical potentials given, as if from a reservoir, and the interface energy includes what that gained; had the two crystals been their only source, with pure elements left over, the same cells would give 1.15 J/m², or less if those elements reacted in turn"]}, "run_times": ["structure search with the learned potential PET-MAD, 2 runs (137 to 155 atoms): 858 to 910 s each on 16 vCPUs (AMD EPYC, Intel Xeon).", "r²SCAN relaxation in our DFT code, 2 runs (137 to 155 atoms): 105 to 112 s each on 16 vCPUs (AMD EPYC, Intel Xeon).", "r²SCAN single point in our DFT code (137 atoms): 1,612 s on 16 vCPUs (Intel Xeon).", "r²SCAN single point in our DFT code (155 atoms): 237 s on 16 vCPUs (AMD EPYC)."]}